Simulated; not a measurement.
{"formula": "LiV3O8", "space_group": "P2_1/m", "property": "quasiparticle band gap", "method": {"name": "G₀W₀ from r²SCAN with the DFT code's correction for the incomplete basis, without phonons or spin–orbit coupling", "program": "The DFT code, with the basis correction from", "known_error": "In our tests on 28 compounds of Ti, V or Cr, G₀W₀ from r²SCAN with the basis correction and the self-energy's diagonal alone missed 9 measured band gaps by 0.3 eV on average (by 6% in the median) and by 0.9 at worst, and was too wide in 7 and too narrow in 2. It lay from 0.27 eV below to 2.61 eV above the 19 measured optical gaps, which excitons can lower, and differed from them by 32% in the median. Spin–orbit coupling was included in 24 of those tests."}, "notes": ["Coordinates of k are in the reciprocal axes of the conventional cell."], "values": {"band_gap_eV": 2.77, "gap_type": "indirect", "valence_top_at": "zone-boundary point k = (0.5, 0.5, −0.5)", "conduction_bottom_at": "zone-boundary point k = (0.5, 0, 0)", "least_direct_gap_eV": 3.13, "least_direct_gap_at": "zone-boundary point k = (0.5, 0, −0.5)", "numerical_error_eV": 0.25, "quasiparticle_weight_at_valence_top": 0.71, "quasiparticle_weight_at_conduction_bottom": 0.71, "gap_between_the_same_states_in_r²SCAN_eV": 1.9, "gap_between_the_same_states_with_bare_exchange_eV": null}, "structure": {"cell": {"a": 6.687, "b": 3.547, "c": 11.736, "beta": 104.67}, "sites": [["Li", "2e", 0.1839, 0.25, 0.1818], ["V", "2e", 0.6964, 0.25, 0.0381], ["V", "2e", 0.7304, 0.25, 0.3069], ["V", "2e", 0.8691, 0.25, 0.5808], ["O", "2e", 0.0527, 0.25, 0.4286], ["O", "2e", 0.1809, 0.25, 0.6758], ["O", "2e", 0.3928, 0.25, 0.9589], ["O", "2e", 0.5043, 0.25, 0.22], ["O", "2e", 0.6695, 0.25, 0.4506], ["O", "2e", 0.7628, 0.25, 0.6884], ["O", "2e", 0.8224, 0.25, 0.938], ["O", "2e", 0.8738, 0.25, 0.1731]], "relaxed_in": "r²SCAN", "starting_structure": "a calculated one from the Materials Project"}, "ground_state": {"method": "r²SCAN", "program": "dft", "energy_above_hull_meV_per_atom": 0, "band_gap_eV": 1.89, "magnetic_order": "none"}, "notes_on_the_results": {"notes": ["On 18 k-points, with the screening and the empty bands cut off at 100 eV, G₀W₀'s gap is an unconverged 3.07 eV between the final edge states. Extrapolating the mesh, from 8 and 18 points, changes that by −0.02 eV. The DFT code's own correction for the incomplete basis, taken from two further runs on that finer mesh, one without it and one with it and with the program's own choice of bands and screening cutoff, changes it by −0.29 eV. An edge lies between the mesh's points, where the correction is interpolated. The numerical error is about ±0.25 eV, mostly from the basis. The basis's share of that error isn't measured for this crystal, but is taken as 40% of the correction, and at least 0.25 eV.", "An edge lies at a k-point that only the coarser mesh has, so the gap with bare exchange isn't given.", "The compact d levels of V converge very slowly with the basis in GW, so where they form a band edge, the gap rests on the DFT code's correction for that basis, and may be off by a few tenths of an eV. Its accuracy isn't established for V, where the error may be larger.", "As is usual, this G₀W₀ takes only the self-energy's diagonal, and linearises the quasiparticle equation. The weights Z are from the runs without the basis correction.", "The DFT code gives the quasiparticle levels and their correction for the basis, and our own scripts extrapolate them in k-points and interpolate them onto a denser mesh of k-points."]}, "run_times": {"this_property": ["G₀W₀@r²SCAN quasiparticle energies with their ground state (24 atoms, 8 k-points, 701 bands, 100 eV screening cutoff): 51 s on 4 vCPUs (Intel Xeon).", "G₀W₀@r²SCAN quasiparticle energies with their ground state (24 atoms, 18 k-points, 701 bands, 100 eV screening cutoff): 14 s on 16 vCPUs (AMD EPYC).", "r²SCAN single point with band energies (24 atoms, 40 k-points, bands at 8 k-points): 14 s on 4 vCPUs (Intel Xeon).", "G₀W₀@r²SCAN quasiparticle energies without the basis correction, with their ground state (24 atoms, 18 k-points, 701 bands, 100 eV screening cutoff): 50 s on 4 vCPUs (Intel Xeon).", "G₀W₀@r²SCAN quasiparticle energies with the basis correction, with their ground state (24 atoms, 18 k-points, 455 bands, 101 eV screening cutoff): 52 s on 4 vCPUs (Intel Xeon).", "Together these used 15 vCPU-minutes."]}}